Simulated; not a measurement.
{"material": "amorphous La₀.₉Ca₀.₁O₁.₂₄N₀.₁₄ on GaN", "family": "amorphous insulators on GaN and silicon carbide", "design": {"channel": "GaN", "host": "La", "guest": "Ca", "share": 0.1, "nitrogen": 0.1}, "what": "one cell of amorphous La₀.₉Ca₀.₁O₁.₂₄N₀.₁₄", "formula": "Ca4La35N5O49", "method": "Quenched from the melt with the learned potential PET-MAD, which also gave the vibrations, and relaxed with its cell in r²SCAN (our DFT code). The gap with vibrations is from one snapshot, so its difference from the gap at rest is noisy. A gap is at Γ. It passes over one filled level for every 20 anions, and up to as many empty ones that are spread over fewer than ten atoms. The optical permittivity is from r²SCAN in VASP.", "check_against_measurements": {"summary": "Barriers for holes were compared with 18 photoemission values from three groups, mostly of simple oxides on GaN. A change of insulator within one group's values was 0.63 eV off, against 1.03 eV for predicting no change, but among the metal oxides alone it was hardly better than predicting no change. Barriers for electrons failed the same check (1.6 eV off, no better than no change), and oxynitrides, the interface's own dipole and the other properties are unchecked.", "properties": {"barrier for holes": {"bar": "missed, with an error in a change of 0.63 eV, where 0.5 was allowed and predicting no change gives 1.03", "least_change_taken_as_resolved": "0.65 eV"}}, "failed": {"barrier for electrons": "an error in a change of 1.63 eV, against a bar of 0.50 and 1.60 for predicting no change"}}, "known_limit": "Against 12 measured cases on GaN and SiC, ten of this method's conduction edges were within about 0.8 eV, as often high as low. MgO's was about 3 eV too low, and that of an oxide of Al and Ti 1.5 eV too high. So a change in the barrier for electrons between insulators was no better than predicting none.", "caveats": ["By our own rule, a cell is partly crystallised if its cations' strongest Bragg peak is over half a perfect crystal's. Glassy ones have 0.15 to 0.4 of it, and some lie between.", "The hybrid's gaps of these glasses can miss those of real films by about 2 eV either way. Silica's is 9.9 eV against a measured 8.9 (Afanas'ev and Stesmans, 2000), and MgO's barriers on GaN are 2.3 eV for holes and 0.1 for electrons, against a measured 1.2 and 2.8 (Supardan and colleagues, 2019)."], "quench_ps": 14.1, "partly_crystallised": false, "density_g_cm3": 5.936, "optical_permittivity_zz": 4.527, "gap_ev": {"r2scan": 2.72, "hse06": 3.513, "dielectric_dependent_pbe0": 4.028, "dielectric_dependent_pbe0_with_vibrations": 3.892}, "cations": {"Ca": {"anions_around": 5.5, "median_bond_angstrom": 2.37}, "La": {"anions_around": 6.2, "median_bond_angstrom": 2.471}}, "largest_force_left_ev_angstrom": 0.051, "structure_from_learned_potential": {"lattice_angstrom": [[11.819, 0.0, 0.0], [0.0, 11.819, 0.0], [0.0, 0.0, 11.819]], "sites_fractional": [["La", 0.4203, 0.2133, 0.0196], ["La", 0.2048, 0.3109, 0.2259], ["N", 0.7995, 0.7975, 0.0968], ["Ca", 0.3348, 0.5275, 0.0796], ["O", 0.511, 0.1651, 0.8307], ["N", 0.0388, 0.6341, 0.9596], ["O", 0.8236, 0.2119, 0.3023], ["La", 0.4228, 0.6071, 0.5793], ["O", 0.9789, 0.0962, 0.8926], ["La", 0.792, 0.1016, 0.4863], ["O", 0.9557, 0.002, 0.4529], ["O", 0.2959, 0.2848, 0.7342], ["La", 0.962, 0.9965, 0.7079], ["La", 0.4268, 0.1004, 0.3975], ["O", 0.1272, 0.3565, 0.4097], ["O", 0.2437, 0.8444, 0.2295], ["O", 0.7488, 0.0551, 0.0787], ["O", 0.8896, 0.3772, 0.5732], ["O", 0.2994, 0.7333, 0.4659], ["O", 0.4477, 0.9664, 0.5628], ["Ca", 0.7255, 0.8251, 0.7276], ["O", 0.6406, 0.624, 0.9107], ["La", 0.9889, 0.4471, 0.0019], ["La", 0.4413, 0.9854, 0.7867], ["La", 0.9309, 0.7925, 0.4937], ["O", 0.8039, 0.1266, 0.6946], ["La", 0.3925, 0.701, 0.2875], ["O", 0.4627, 0.2557, 0.2594], ["O", 0.4345, 0.8606, 0.958], ["La", 0.1543, 0.1835, 0.8603], ["Ca", 0.6697, 0.5388, 0.7357], ["La", 0.4647, 0.6967, 0.8517], ["La", 0.8725, 0.3018, 0.7569], ["La", 0.9771, 0.5378, 0.6645], ["O", 0.1329, 0.8637, 0.0001], ["O", 0.8165, 0.5327, 0.0777], ["La", 0.2543, 0.888, 0.5705], ["O", 0.6724, 0.3421, 0.7893], ["O", 0.8389, 0.2931, 0.967], ["La", 0.8271, 0.9084, 0.2506], ["La", 0.8431, 0.6819, 0.9302], ["La", 0.9191, 0.3853, 0.3594], ["O", 0.3246, 0.8164, 0.7386], ["O", 0.3593, 0.5057, 0.4133], ["O", 0.7275, 0.4753, 0.3273], ["La", 0.4971, 0.3132, 0.6871], ["O", 0.545, 0.6631, 0.4222], ["O", 0.0724, 0.835, 0.6405], ["N", 0.6365, 0.0354, 0.3739], ["O", 0.2976, 0.6267, 0.922], ["O", 0.5729, 0.7142, 0.6702], ["La", 0.3011, 0.9529, 0.0767], ["La", 0.6412, 0.165, 0.2122], ["La", 0.1131, 0.9914, 0.3142], ["N", 0.0196, 0.3406, 0.18], ["O", 0.4093, 0.2511, 0.5116], ["O", 0.3081, 0.0753, 0.9169], ["O", 0.4472, 0.4983, 0.7588], ["O", 0.5507, 0.7937, 0.2097], ["La", 0.0927, 0.7249, 0.1497], ["La", 0.17, 0.5607, 0.4373], ["La", 0.6893, 0.642, 0.2025], ["La", 0.5998, 0.8586, 0.4696], ["La", 0.7248, 0.5851, 0.4861], ["O", 0.6275, 0.9478, 0.8458], ["O", 0.7637, 0.751, 0.3702], ["O", 0.8454, 0.4966, 0.8285], ["O", 0.0613, 0.3649, 0.821], ["N", 0.1813, 0.5518, 0.641], ["O", 0.5808, 0.4639, 0.56], ["O", 0.9667, 0.5828, 0.4617], ["O", 0.8978, 0.8541, 0.829], ["La", 0.1479, 0.7527, 0.8393], ["La", 0.9183, 0.1843, 0.1145], ["Ca", 0.9476, 0.9365, 0.9935], ["La", 0.2467, 0.4643, 0.8062], ["O", 0.6058, 0.2611, 0.0346], ["O", 0.8181, 0.6621, 0.6486], ["O", 0.4981, 0.5418, 0.1867], ["O", 0.2193, 0.5891, 0.217], ["O", 0.2731, 0.3558, 0.028], ["O", 0.0075, 0.8125, 0.3112], ["La", 0.6954, 0.1364, 0.8862], ["La", 0.5155, 0.4197, 0.3559], ["O", 0.9811, 0.0082, 0.1703], ["La", 0.6074, 0.8986, 0.0529], ["O", 0.1229, 0.1103, 0.6846], ["La", 0.2096, 0.2411, 0.559], ["La", 0.6884, 0.4272, 0.9767], ["O", 0.4893, 0.0512, 0.1131], ["O", 0.2392, 0.067, 0.4568], ["O", 0.7677, 0.9086, 0.5655], ["O", 0.2269, 0.1188, 0.1945]]}, "structure_after_r2scan": {"lattice_angstrom": [[11.928, 0.336, 0.122], [0.336, 12.116, -0.345], [0.122, -0.345, 11.393]], "sites_fractional": [["La", 0.421, 0.2089, 0.0173], ["La", 0.1984, 0.2954, 0.2245], ["N", 0.7854, 0.801, 0.0842], ["Ca", 0.3469, 0.4909, 0.1087], ["O", 0.515, 0.1587, 0.8157], ["N", 0.0366, 0.6207, 0.9365], ["O", 0.8377, 0.2093, 0.3079], ["La", 0.4166, 0.6429, 0.6025], ["O", 1.0, 0.0884, 0.8936], ["La", 0.7951, 0.0994, 0.4825], ["O", 0.9622, 0.001, 0.4631], ["O", 0.2959, 0.2991, 0.7327], ["La", 0.9758, 0.0009, 0.698], ["La", 0.4351, 0.1097, 0.3516], ["O", 0.1348, 0.3642, 0.4187], ["O", 0.2505, 0.8449, 0.2147], ["O", 0.7534, 0.0636, 0.0774], ["O", 0.8897, 0.3696, 0.5712], ["O", 0.29, 0.7468, 0.467], ["O", 0.4522, 0.9549, 0.5612], ["Ca", 0.7302, 0.8263, 0.7262], ["O", 0.6301, 0.6077, 0.9495], ["La", 0.9847, 0.4423, 0.0052], ["La", 0.4584, 0.9688, 0.7807], ["La", 0.9333, 0.7811, 0.4839], ["O", 0.8102, 0.1242, 0.6925], ["La", 0.3885, 0.7078, 0.292], ["O", 0.4205, 0.2841, 0.2389], ["O", 0.4434, 0.8675, 0.9641], ["La", 0.165, 0.1896, 0.8535], ["Ca", 0.6601, 0.5389, 0.7498], ["La", 0.4569, 0.6834, 0.8982], ["La", 0.8686, 0.3005, 0.7556], ["La", 0.972, 0.5258, 0.6714], ["O", 0.1319, 0.8522, 0.9802], ["O", 0.825, 0.5389, 0.0834], ["La", 0.2598, 0.9155, 0.5661], ["O", 0.665, 0.3436, 0.7967], ["O", 0.8447, 0.2884, 0.9745], ["La", 0.83, 0.8972, 0.244], ["La", 0.8416, 0.6757, 0.9243], ["La", 0.9165, 0.3889, 0.3614], ["O", 0.317, 0.8127, 0.7323], ["O", 0.3626, 0.5206, 0.4417], ["O", 0.7183, 0.4693, 0.329], ["La", 0.4925, 0.3229, 0.6898], ["O", 0.542, 0.6795, 0.4399], ["O", 0.0815, 0.8436, 0.6158], ["N", 0.6442, 0.0472, 0.3525], ["O", 0.2946, 0.619, 0.9845], ["O", 0.5673, 0.7167, 0.7181], ["La", 0.2779, 0.9547, 0.0536], ["La", 0.6697, 0.186, 0.2118], ["La", 0.1078, 0.9763, 0.3099], ["N", 0.0166, 0.3391, 0.1792], ["O", 0.4248, 0.2564, 0.4986], ["O", 0.3162, 0.074, 0.9038], ["O", 0.4302, 0.5095, 0.7742], ["O", 0.5504, 0.8076, 0.2308], ["La", 0.125, 0.7062, 0.1146], ["La", 0.1724, 0.5652, 0.4429], ["La", 0.6821, 0.6418, 0.198], ["La", 0.6019, 0.8693, 0.4427], ["La", 0.7154, 0.59, 0.4922], ["O", 0.6392, 0.9534, 0.8574], ["O", 0.7666, 0.738, 0.362], ["O", 0.8353, 0.4853, 0.8362], ["O", 0.0569, 0.3594, 0.8083], ["N", 0.1683, 0.5765, 0.6661], ["O", 0.5814, 0.4718, 0.5696], ["O", 0.9632, 0.5784, 0.4678], ["O", 0.9133, 0.8466, 0.8065], ["La", 0.1316, 0.751, 0.7912], ["La", 0.9484, 0.1716, 0.1071], ["Ca", 0.9484, 0.9273, 0.9807], ["La", 0.2361, 0.4778, 0.8268], ["O", 0.6018, 0.2609, 0.0373], ["O", 0.8079, 0.6507, 0.6704], ["O", 0.5014, 0.5465, 0.1987], ["O", 0.2267, 0.5819, 0.2341], ["O", 0.2612, 0.3433, 0.0174], ["O", 0.0124, 0.8009, 0.3013], ["La", 0.6955, 0.1353, 0.8791], ["La", 0.5078, 0.4221, 0.3694], ["O", 0.9746, 0.9902, 0.1699], ["La", 0.6019, 0.9162, 0.0708], ["O", 0.1467, 0.0989, 0.6705], ["La", 0.2235, 0.244, 0.5512], ["La", 0.6915, 0.4219, 0.9921], ["O", 0.4667, 0.0634, 0.137], ["O", 0.2538, 0.0796, 0.4223], ["O", 0.7654, 0.9024, 0.5538], ["O", 0.1704, 0.1162, 0.1596]]}, "run_times": ["r²SCAN and HSE06 on the channel's crystal in our DFT code (4 atoms): 11 s on 16 vCPUs (Intel Xeon).", "melt, quench and vibrations of the glass with PET-MAD, 6 runs (93 atoms): 1,504 to 1,628 s each on 4 vCPUs (AMD EPYC).", "r²SCAN relaxation of the glass in our DFT code, 6 runs (93 atoms): 312 to 1,517 s each on 16 vCPUs (Intel Xeon).", "levels of the glass in our DFT code, once with HSE06 and twice with dielectric-dependent PBE0, 6 runs (93 atoms): 301 to 491 s each on 16 vCPUs (AMD EPYC, Intel Xeon).", "melt and quench of the insulator on the channel with PET-MAD, 10 runs (272 atoms): 555 to 3,339 s each on 16 vCPUs (AMD EPYC, Intel Xeon).", "r²SCAN relaxation of the stack in our DFT code, 10 runs (362 atoms): 483 to 1,519 s each on 16 vCPUs (AMD EPYC, Intel Xeon)."]}